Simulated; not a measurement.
{"formula": "TiNb2O7", "space_group": "Cm", "property": "orbital make-up of the electronic states", "method": {"name": "r²SCAN, with Löwdin's projections of the states", "program": "our DFT code", "known_error": "In our tests on 61 crystals, our DFT code and VASP agreed within 0.05 eV on a centre and 1 point on a share nine times in ten, but another choice of orbitals often changes a share by 10 to 60% of itself, and typically moves a centre by 0.1 eV, or by 0.3 for an early metal's d and 0.7 for a metal's p."}, "notes": ["Our DFT code projects the states on free atoms' orbitals, made orthogonal by Löwdin's method, and our own script averages over energy, so counts and shares are approximate.", "A shell's centre is the mean energy of the middle 80% of its filled states, over all its element's atoms, and its marks are the means around their 10% and 90% points. Its count includes its share of the bonds, so a formally empty shell has one too.", "What a shell has below the lowest energy that is counted, as in the 2s bands of N, O and F, is left out, so its count can be short.", "Energies are from the valence-band top, and states are counted down to −12 eV. A shell may have gaps between its marks, so its centre is a mean and needn't be a level. Weight in a distant band can pull a mark far out, and the centre too.", "The shares of the highest filled and the lowest empty state are means over any states that are degenerate with them. Those within 0.3 eV can differ, since a flatter band nearby can outweigh that state.", "The rest of the states lies in shells that aren't named, such as most elements' outer s, or in no orbital, as between the atoms. Most metals' empty p shells aren't projected on, so their neighbours' counts and shares take in part of that weight.", "The remaining notes are on the crystal's structure and ground state.", "The gap in r²SCAN is typically 20 to 30% too narrow, by our tests."], "structure": {"cell": {"a": 20.367, "b": 3.803, "c": 11.987, "beta": 120.18}, "sites": [["Ti", "2a", 0, 0, 0], ["Ti", "2a", 0.1025, 0, 0.3494], ["Ti", "2a", 0.5156, 0, 0.6178], ["Nb", "2a", 0.6212, 0, 0.9738], ["Nb", "2a", 0.6968, 0, 0.6156], ["Nb", "2a", 0.7304, 0, 0.3474], ["Nb", "2a", 0.8146, 0, 0.9865], ["Nb", "2a", 0.891, 0, 0.6313], ["Nb", "2a", 0.9228, 0, 0.3564], ["O", "2a", 0.0191, 0, 0.3706], ["O", "2a", 0.0592, 0, 0.1827], ["O", "2a", 0.1006, 0, 0.9844], ["O", "2a", 0.183, 0, 0.5665], ["O", "2a", 0.2128, 0, 0.3654], ["O", "2a", 0.3063, 0, 0.9855], ["O", "2a", 0.407, 0, 0.6091], ["O", "2a", 0.4367, 0, 0.4081], ["O", "2a", 0.5197, 0, 0.9919], ["O", "2a", 0.559, 0, 0.788], ["O", "2a", 0.5995, 0, 0.6016], ["O", "2a", 0.6366, 0, 0.3892], ["O", "2a", 0.6843, 0, 0.175], ["O", "2a", 0.7097, 0, 0.9732], ["O", "2a", 0.7594, 0, 0.7883], ["O", "2a", 0.7855, 0, 0.5713], ["O", "2a", 0.8345, 0, 0.4027], ["O", "2a", 0.8605, 0, 0.184], ["O", "2a", 0.9106, 0, 1.0006], ["O", "2a", 0.9366, 0, 0.802], ["O", "2a", 0.9831, 0, 0.5844]], "relaxed_in": "r²SCAN", "starting_structure": "a calculated one from the Alexandria database"}, "values": {"filled_shells": {"Ti 3d": {"electrons_per_atom": 1.9, "centre_eV": -3.06, "lower_mark_eV": -4.7, "upper_mark_eV": -1.3}, "Nb 4d": {"electrons_per_atom": 2.5, "centre_eV": -3.74, "lower_mark_eV": -5.2, "upper_mark_eV": -1.8}, "O 2p": {"electrons_per_atom": 4.8, "centre_eV": -2.41, "lower_mark_eV": -4.7, "upper_mark_eV": -0.6}}, "shares_within_0.3_eV_of_the_valence_band_top_percent": {"O 2p": 94, "Ti 3d": 3, "Nb 4d": 2, "the rest": 1}, "shares_within_0.3_eV_of_the_conduction_band_bottom_percent": {"Nb 4d": 53, "Ti 3d": 41, "O 2p": 5, "the rest": 1}, "shares_of_the_highest_filled_state_percent": {"O 2p": 93, "Ti 3d": 4, "Nb 4d": 1, "the rest": 1}, "shares_of_the_lowest_empty_state_percent": {"Nb 4d": 55, "Ti 3d": 41, "O 2p": 3}}, "ground_state": {"method": "r²SCAN", "program": "our DFT code", "energy_above_hull_meV_per_atom": 8, "magnetic_order": "none"}, "run_times": {"this_property": ["Our DFT code, r²SCAN single point with density of states (30 atoms, 7×7×7 k-mesh, 15×15×15 k-mesh for the density of states): 14 min on 16 vCPUs (AMD EPYC)."]}}